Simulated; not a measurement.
{"formula": "Zr5MoRh4", "space_group": "P4/mmm", "property": "optical response and colour of a metal", "method": {"name": "r²SCAN", "program": "dft", "known_error": "In our tests on 21 metals, its reflectance near 633 nm missed the measured one by 4 percentage points in the median, but by 19 to 28 in copper, TiN and AuAl₂, and in an earlier test by 38 in VN."}, "notes": ["The spectrum is that of independent particles, without local fields or spin–orbit coupling. The free electrons' damping isn't calculated, but taken as 0.1 eV. The transitions between bands are smeared by 0.1 eV, and their lifetimes, which would smooth peaks and dips, are left out.", "A reflectance is a flat surface's at normal incidence, and the colour is that of its mirror reflection in daylight. They and ε are means over polarisations. The film is free-standing and has that mean ε, and the sunlight is AM1.5G. The sphere is far smaller than the wavelength, and a value for a range is a mean over photon energy. The dip is the lowest clear local minimum from 390 to 750 nm, and its place is only rough.", "The lowest plasmon is taken as the first energy at which ε₁ rises through zero with an ε₂ under 2, or under 5 if that zero is sharp. The strongest peak of energy loss can lie far higher. Over 8 eV ε₁ often grazes zero, so the plasmon can be many eV wide, and another zero could have counted. Its energy hasn't been tested against measurement."], "values": {"unscreened_plasma_energy_of_free_electrons_eV": 4.55, "least_unscreened_plasma_energy_over_polarisations_eV": 3.02, "polarisation_of_plasmon_and_onset": "across c", "lowest_plasmon_eV": 11.68, "interband_onset_eV": null, "reflectance_percent": {"450 nm": 46, "550 nm": 49, "633 nm": 56, "650 nm": 57}, "permittivity_at_633_nm": {"ε1": -3.1, "ε2": 18}, "dip_in_reflectance": {"wavelength_nm": 420, "reflectance_percent": 44}, "interband_ε2": {"0.5 eV": 72, "0.75 eV": 51, "1 eV": 38, "1.25 eV": 31, "1.5 eV": 24, "2 eV": 17, "3 eV": 14, "5 eV": 13}, "plasmonic_quality_−ε1/ε2_at_633_nm": 0.17, "colour_CIELAB": {"L*": 76, "a*": 2, "b*": 4, "C*": 5}, "sunlight_absorbed_by_an_opaque_piece_percent": 40, "daylight_through_a_10_nm_film_percent": 27, "width_of_hyperbolic_range_eV": 0.0, "absorption_of_a_small_sphere_in_water_um2_per_um3": {"400 to 700 nm": 15, "700 to 1350 nm": 5.0}, "mean_interband_ε2_from_800_to_2500_nm": 41}, "structure": {"cell": {"a": 3.331, "c": 16.068}, "sites": [["Zr", "1a", 0, 0, 0], ["Zr", "2g", 0, 0, 0.1986], ["Zr", "2g", 0, 0, 0.4001], ["Mo", "1d", 0.5, 0.5, 0.5], ["Rh", "2h", 0.5, 0.5, 0.0988], ["Rh", "2h", 0.5, 0.5, 0.2926]], "relaxed_in": "r²SCAN", "starting_structure": "a calculated one from the Alexandria database"}, "ground_state": {"method": "r²SCAN", "program": "dft", "energy_above_hull_meV_per_atom": 42, "magnetic_order": "none"}, "notes_on_the_results": {"notes": ["The free electrons' plasma energy is 4.55 eV (5.1 across c and 3.0 along c). The plasmon is given for light polarised across c, where the crystal conducts best. That polarisation's ε₁ first rises through zero at 2.16 eV, but with an ε₂ of 16 that is too damped to count as a plasmon. The lowest zero that is sharp, or has little loss, is the plasmon at 11.68 eV.", "Up to 8 eV, the mean ε₂ of the transitions between bands has a local peak of 20 at 4.1 eV. For light polarised across c, the ε₂ of the transitions between bands is already over 1 at 0.3 eV, the lowest energy that is looked at, so no onset is given. A clear window, in which it stays under 1 just above the plasmon, is looked for only where the plasmon lies under 5 eV.", "At 633 nm, depending on the polarisation, it reflects 55% across c and 57% along c, a contrast of 2 points.", "The absorption of a small sphere of it in water has no strong, clear peak between 0.5 and 5 eV, but rises to 42 μm² per μm³ by 5 eV. The sphere's plasmon needs ε₁ near −3.5 and a small ε₂."]}, "run_times": {"this_property": ["r²SCAN single point with independent-particle optics (10 atoms, 324 k-points, 162-point k-mesh for the optics, 177 bands, k·p interpolation between the k-points): 2.0 min on 4 vCPUs (AMD EPYC)."]}}